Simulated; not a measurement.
{"formula": "TiRu4Al3", "space_group": "I4/mmm", "property": "electric field gradients and quadrupole couplings", "method": {"name": "r²SCAN", "program": "dft", "known_error": "In our tests on 74 crystals, 83 quadrupole couplings of various elements lay typically 10% from the measured ones, and within 25% four times in five, though small ones can be far off."}, "notes": ["The gradients are for atoms at rest. Vzz is the tensor's principal value of largest size. A coupling is the size of eQVzz/h, for the isotope's tabulated quadrupole moment Q (Stone, IAEA, INDC(NDS)-0833, 2021). A site's number counts its element's sites in the structure's order."], "caution": "Some of these results are doubtful; see the notes after them.", "structure": {"cell": {"a": 4.256, "c": 11.974}, "sites": [["Ti", "2a", 0, 0, 0], ["Ru", "8g", 0, 0.5, 0.1275], ["Al", "2b", 0, 0, 0.5], ["Al", "4e", 0, 0, 0.2505]], "relaxed_in": "r²SCAN", "starting_structure": "a calculated one from the Alexandria database"}, "values": {"sites": {"Ti": {"Vzz_1e21_V_per_m2": -0.69, "asymmetry": 0.0, "isotope": "49Ti", "quadrupole_coupling_size_MHz": 4.15, "highest_NQR_line_MHz": 0.889}, "Ru": {"Vzz_1e21_V_per_m2": 1.0, "asymmetry": 0.32, "isotope": "101Ru", "quadrupole_coupling_size_MHz": 11.1, "highest_NQR_line_MHz": 3.28}, "Al1": {"Vzz_1e21_V_per_m2": 0.65, "asymmetry": 0.0, "Vzz_axis": "along c", "isotope": "27Al", "quadrupole_coupling_size_MHz": 2.31, "highest_NQR_line_MHz": 0.694}, "Al2": {"Vzz_1e21_V_per_m2": -0.13, "asymmetry": 0.0, "Vzz_axis": "along c", "isotope": "27Al", "quadrupole_coupling_size_MHz": 0.45, "highest_NQR_line_MHz": 0.135}}}, "ground_state": {"method": "r²SCAN", "program": "dft", "energy_above_hull_meV_per_atom": 0, "magnetic_order": "none"}, "notes_on_the_results": {"notes": ["By Löwdin's projections, Al1's p orbital along the axis of Vzz holds 0.71 electrons, and the two across it 0.79 each on average; Al2's p orbital along the axis of Vzz holds 0.76 electrons, and the two across it 0.73 each on average. These counts move charge from anions to cations, so they compare only between sites with like neighbours, and to about 0.03 electron. In our tests an imbalance of under 0.2 electron followed the gradient poorly.", "At Ti and Ru, a coarser mesh of k-points may change the gradient by up to a quarter, or by 0.04 × 10²¹ V/m² where it is small."]}, "run_times": {"this_property": ["r²SCAN single point with electric field gradients (8 atoms, 4,000 k-points): 11 s on 16 vCPUs (AMD EPYC).", "r²SCAN single point with electric field gradients (8 atoms, 1,728 k-points): 15 s on 4 vCPUs (AMD EPYC).", "r²SCAN single point (8 atoms, 864 k-points): 15 s on 4 vCPUs (AMD EPYC).", "Together these used 4.9 vCPU-minutes."]}}